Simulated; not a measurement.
{"formula": "Na3WO4F", "space_group": "Pnma", "property": "phonon spectrum", "method": {"name": "harmonic phonons by finite displacements in r²SCAN", "program": "The DFT code for the forces and phonopy 4.13 for the interpolation, with our own scripts for the force constants and sums", "known_error": "In our tests of r²SCAN on insulators without moments, the highest optical frequency at Γ, without any longitudinal shift, was typically 1.3% from the measured one (91 crystals) and the entropy at 298 K 1.2% (62), with nine in ten within about 6 and 4%, but one soft polar mode was 30% too low."}, "notes": ["The force constants are from frozen waves at 8 distinct wavevectors, on a superlattice that is at least 11 Å across.", "The LO–TO splitting is from Born charges and ε∞ found by perturbation theory with r²SCAN.", "The sums over the modes are given whether or not the crystal survives to each temperature, and leave out anharmonicity and thermal expansion.", "An instability between the calculated wavevectors could be missed, as could a weak one to a uniform strain.", "The Debye temperature is that of a Debye spectrum with the same mean frequency, and can lie far from the usual one, which rests on the sound waves.", "The dispersion's lines are in the reciprocal axes of the conventional cell, and run from Γ up to the wave that doubles the primitive cell. A point with * is interpolated, which is least sure for the lowest branches, and can make a real mode imaginary. At ζ = 0 the longitudinal modes have their shift for that direction. Only the lowest and the highest modes are listed, and … stands for the rest.", "Wavevectors q are in the reciprocal axes of the conventional cell.", "The values leave out spin–orbit coupling.", "The remaining notes are on the crystal's structure and ground state.", "In a wide-gap oxide of Ti, V, Nb, Ta, Mo or W, the gap in r²SCAN is typically 0 to 15% below the measured edge of absorption, by our tests."], "structure": {"cell": {"a": 5.551, "b": 7.505, "c": 12.834}, "sites": [["Na", "4c", 0.2252, 0.25, 0.1079], ["Na", "8d", 0.2234, 0.5414, 0.8199], ["W", "4c", 0.2091, 0.25, 0.5844], ["O", "4c", 0.3244, 0.25, 0.4553], ["O", "4c", 0.3872, 0.25, 0.9205], ["O", "8d", 0.1887, 0.5567, 0.1512], ["F", "4c", 0.0051, 0.25, 0.2686]], "relaxed_in": "r²SCAN", "starting_structure": "a calculated one from the Materials Project"}, "values": {"has_imaginary_modes": false, "highest_frequency_cm-1": 956, "optical_frequencies_at_gamma_cm-1": [54, 56, 58, 58, 63, 71, 74, 75, 80, 81, 84, 86, 97, 107, 117, 118, 128, 129, 130, 133, 135, 140, 145, 146, 148, 148, 153, 156, 157, 162, 162, 164, 164, 167, 176, 178, 179, 189, 189, 203, 204, 213, 215, 215, 217, 220, 221, 222, 224, 224, 230, 236, 237, 238, 240, 245, 246, 247, 247, 257, 259, 267, 270, 277, 284, 286, 289, 308, 314, 322, 322, 326, 328, 332, 332, 332, 341, 341, 342, 343, 345, 349, 352, 353, 356, 356, 358, 365, 384, 821, 824, 824, 828, 854, 856, 857, 859, 873, 876, 877, 925, 953, 953, 956, 956], "frequencies_at_zone_boundary_cm-1": {"q = (0, 0, 1/2)": [30, 30, 31, 31, 55, 55, 68, 68, 70, 70, 80, 80, 80, 80, 97, 97, 104, 104, 116, 116, 130, 130, 136, 136, 138, 138, 148, 148, 149, 149, 162, 162, 164, 164, 168, 168, 170, 170, 180, 180, 189, 189, 206, 206, 209, 209, 219, 219, 222, 222, 225, 225, 230, 230, 235, 235, 237, 237, 246, 246, 246, 246, 258, 258, 273, 273, 282, 282, 292, 292, 310, 310, 324, 324, 330, 330, 331, 331, 340, 340, 343, 343, 344, 344, 353, 353, 356, 356, 362, 362, 383, 383, 822, 822, 826, 826, 855, 855, 858, 858, 874, 874, 926, 926, 953, 953, 956, 956], "q = (1/2, 0, 0)": [32, 32, 47, 47, 56, 56, 62, 62, 62, 62, 70, 70, 73, 73, 90, 90, 93, 93, 107, 107, 130, 130, 132, 132, 133, 133, 140, 140, 141, 141, 155, 155, 160, 160, 169, 169, 171, 171, 176, 176, 182, 182, 187, 187, 205, 205, 221, 221, 230, 230, 230, 230, 231, 231, 244, 244, 248, 248, 253, 253, 255, 255, 259, 259, 262, 262, 264, 264, 307, 307, 311, 311, 314, 314, 331, 331, 336, 336, 339, 339, 341, 341, 345, 345, 346, 346, 362, 362, 364, 364, 371, 371, 836, 836, 857, 857, 863, 863, 864, 864, 871, 871, 889, 889, 954, 954, 955, 955], "q = (1/2, 0, 1/2)": [33, 33, 47, 47, 52, 52, 62, 62, 70, 70, 74, 74, 76, 76, 85, 85, 96, 96, 111, 111, 116, 116, 131, 131, 135, 135, 140, 140, 142, 142, 152, 152, 164, 164, 170, 170, 171, 171, 176, 176, 182, 182, 186, 186, 215, 215, 215, 215, 225, 225, 232, 232, 235, 235, 236, 236, 251, 251, 251, 251, 258, 258, 258, 258, 262, 262, 264, 264, 308, 308, 312, 312, 315, 315, 330, 330, 335, 335, 338, 338, 344, 344, 345, 345, 348, 348, 363, 363, 365, 365, 367, 367, 838, 838, 853, 853, 864, 864, 864, 864, 876, 876, 887, 887, 954, 954, 955, 955], "q = (1/2, 1/2, 1/2)": [43, 43, 43, 43, 56, 56, 56, 56, 65, 65, 65, 65, 94, 94, 94, 94, 117, 117, 117, 117, 129, 129, 129, 129, 137, 137, 137, 137, 151, 151, 151, 151, 162, 162, 162, 162, 169, 169, 169, 169, 183, 183, 183, 183, 204, 204, 204, 204, 229, 229, 229, 229, 243, 243, 243, 243, 250, 250, 250, 250, 259, 259, 259, 259, 262, 262, 262, 262, 317, 317, 317, 317, 325, 325, 325, 325, 329, 329, 329, 329, 344, 344, 344, 344, 354, 354, 354, 354, 364, 364, 364, 364, 844, 844, 844, 844, 861, 861, 861, 861, 887, 887, 887, 887, 954, 954, 954, 954], "q = (1/2, 1/2, 0)": [45, 45, 45, 45, 58, 58, 58, 58, 70, 70, 70, 70, 92, 92, 92, 92, 114, 114, 114, 114, 125, 125, 125, 125, 138, 138, 138, 138, 149, 149, 149, 149, 165, 165, 165, 165, 171, 171, 171, 171, 185, 185, 185, 185, 205, 205, 205, 205, 229, 229, 229, 229, 237, 237, 237, 237, 250, 250, 250, 250, 260, 260, 260, 260, 264, 264, 264, 264, 317, 317, 317, 317, 325, 325, 325, 325, 331, 331, 331, 331, 343, 343, 343, 343, 356, 356, 356, 356, 361, 361, 361, 361, 843, 843, 843, 843, 862, 862, 862, 862, 887, 887, 887, 887, 954, 954, 954, 954], "q = (0, 1/2, 0)": [46, 46, 55, 55, 60, 60, 66, 66, 71, 71, 77, 77, 92, 92, 111, 111, 114, 114, 120, 120, 123, 123, 134, 134, 140, 140, 151, 151, 156, 156, 162, 162, 165, 165, 168, 168, 170, 170, 181, 181, 190, 190, 191, 191, 202, 202, 203, 203, 222, 222, 228, 228, 234, 234, 235, 235, 236, 236, 238, 238, 250, 250, 258, 258, 282, 282, 286, 286, 290, 290, 315, 315, 326, 326, 328, 328, 334, 334, 337, 337, 339, 339, 344, 344, 353, 353, 360, 360, 364, 364, 372, 372, 821, 821, 825, 825, 850, 850, 865, 865, 876, 876, 923, 923, 954, 954, 954, 954], "q = (0, 1/2, 1/2)": [46, 46, 51, 51, 59, 59, 59, 59, 76, 76, 77, 77, 91, 91, 111, 111, 119, 119, 120, 120, 126, 126, 137, 137, 138, 138, 149, 149, 155, 155, 159, 159, 163, 163, 164, 164, 174, 174, 180, 180, 189, 189, 197, 197, 202, 202, 204, 204, 217, 217, 225, 225, 233, 233, 234, 234, 240, 240, 244, 244, 252, 252, 258, 258, 280, 280, 282, 282, 290, 290, 312, 312, 326, 326, 328, 328, 333, 333, 338, 338, 341, 341, 343, 343, 352, 352, 359, 359, 360, 360, 381, 381, 821, 821, 826, 826, 854, 854, 857, 857, 880, 880, 923, 923, 954, 954, 954, 954]}, "dispersion_cm-1": {"(ζ, 0, 0)": {"ζ = 0": [0, 0, 0, 54, 56, 57, 58, 63, 71, 74, 75, 80, 81, 84, 86, 97, 107, "…", 925, 953, 955, 956, 956], "ζ = 1/4*": [26, 33, 40, 53, 54, 54, 60, 61, 69, 69, 72, 77, 77, 78, 90, 91, "…", 910, 953, 955, 955, 956], "ζ = 1/2": [32, 32, 47, 47, 56, 56, 62, 62, 62, 62, 70, 70, 73, 73, 90, 90, 93, 93, 107, 107, 130, 130, 132, 132, 133, 133, 140, 140, 141, 141, "…", 864, 864, 871, 871, 889, 889, 954, 954, 955, 955]}, "(0, ζ, 0)": {"ζ = 0": [0, 0, 0, 54, 56, 57, 58, 63, 71, 74, 75, 80, 81, 84, 86, 107, 107, "…", 925, 953, 953, 956, 956], "ζ = 1/4*": [23, 28, 44, 57, 60, 62, 66, 68, 70, 70, 76, 79, 86, 87, 88, 108, "…", 925, 953, 953, 955, 955], "ζ = 1/2": [46, 46, 55, 55, 60, 60, 66, 66, 71, 71, 77, 77, 92, 92, 111, 111, 114, 114, 120, 120, 123, 123, 134, 134, 140, 140, 151, 151, 156, 156, "…", 865, 865, 877, 877, 923, 923, 954, 954, 954, 954]}, "(0, 0, ζ)": {"ζ = 0": [0, 0, 0, 54, 56, 57, 58, 63, 71, 74, 75, 80, 81, 84, 86, 97, 107, "…", 926, 953, 953, 956, 956], "ζ = 1/4*": [15, 16, 29, 44, 45, 64, 65, 70, 70, 74, 75, 77, 80, 82, 91, "…", 926, 953, 953, 956, 956], "ζ = 1/2": [30, 30, 31, 31, 55, 55, 68, 68, 70, 70, 80, 80, 80, 80, 97, 97, 104, 104, 116, 116, 130, 130, 136, 136, 138, 138, 148, 148, 149, 149, "…", 858, 858, 874, 874, 926, 926, 953, 953, 956, 956]}}, "density_of_states": {"bin_width_cm-1": 50, "percent_of_modes": [3, 12, 12, 14, 15, 8, 14, 7, 0, 0, 0, 0, 0, 0, 0, 0, 3, 7, 1, 4]}, "mean_frequency_cm-1": 309, "mean_frequency_by_element_cm-1": {"Na": 194, "W": 191, "O": 438, "F": 253}, "debye_temperature_of_the_mean_frequency_K": 593, "widest_gap_cm-1": 437, "branch_groups": [{"branches": 92, "range_cm-1": [0, 384], "kinetic_energy_percent": {"Na": 39, "O": 36, "F": 13, "W": 12}}, {"branches": 12, "range_cm-1": [821, 926], "kinetic_energy_percent": {"O": 89, "W": 11}}, {"branches": 4, "range_cm-1": [953, 956], "kinetic_energy_percent": {"O": 100}}], "zero_point_energy_meV_per_atom": 57.5, "vibrational_free_energy_meV_per_atom": {"50 K": 57, "100 K": 54, "200 K": 41, "298 K": 18, "600 K": -88, "1000 K": -285}, "vibrational_entropy_J_per_K_mol_atoms": {"50 K": 2.6, "100 K": 8.0, "200 K": 18.0, "298 K": 25.6, "600 K": 40.9, "1000 K": 53.1}, "isochoric_heat_capacity_J_per_K_mol_atoms": {"50 K": 4.8, "100 K": 11.1, "200 K": 17.5, "298 K": 20.2, "600 K": 23.3, "1000 K": 24.3}, "isochoric_specific_heat_at_298_K_J_per_g_K": 0.542, "mean_on_site_force_constant_N_per_m": {"Na": 57, "W": 1090, "O": 273, "F": 79}, "rms_displacement_along_one_axis_at_298_K_Å": {"Na": 0.125, "W": 0.097, "O": 0.147, "F": 0.116}, "rms_displacement_along_one_axis_at_0_K_Å": {"Na": 0.066, "W": 0.034, "O": 0.07, "F": 0.065}, "rms_displacement_by_axis_at_298_K_Å": {"Na": {"a": 0.13, "b": 0.125, "c": 0.121}, "W": {"a": 0.107, "b": 0.096, "c": 0.089}, "O": {"a": 0.157, "b": 0.151, "c": 0.131}, "F": {"a": 0.104, "b": 0.122, "c": 0.121}}}, "ground_state": {"method": "r²SCAN", "program": "dft", "energy_above_hull_meV_per_atom": 19, "magnetic_order": "none"}, "notes_on_the_results": {"notes": ["The optical frequencies at Γ are without the shift of the longitudinal modes, which takes none above the highest.", "The zone's boundary is listed only where a wave doubles the cell. The softest mode there has 55% of its kinetic energy on W, 21% on O and 19% on Na, and moves the atoms mostly along a."]}, "run_times": {"this_property": ["r²SCAN single point (36 atoms, 32 k-points): 73 s on 4 vCPUs (Intel Xeon).", "r²SCAN single point, 137 runs: from 10 s (36 atoms, 32 k-points) to 75 s (72 atoms, 16 k-points) on 16 vCPUs, summing to 79 min.", "r²SCAN DFPT permittivity and Born charges with their ground state (36 atoms, 16 k-points, further k-points of its own for the field's response): 40 s on 16 vCPUs (Intel Xeon).", "phonopy, phonon spectrum and thermal properties from given force constants (36 atoms): 7 s on 4 vCPUs (AMD EPYC).", "phonopy, phonon density of states from given force constants (36 atoms): 3 s on 4 vCPUs (AMD EPYC).", "phonopy, phonon dispersion from given force constants (36 atoms): 2 s on 4 vCPUs (AMD EPYC).", "Together these used 21 vCPU-hours."]}}